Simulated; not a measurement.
{"formula": "Rb2Au2PaTe4", "space_group": "C2/m", "property": "Mössbauer parameters", "of": {"nucleus": "197Au"}, "method": {"name": "r²SCAN+rVV10", "program": "dft", "known_error": "Those of linear gold(I) were 11 to 38% too small, and those of square-planar gold(III) up to 1.9 mm/s off, most of all where the measured one is near zero. These runs use the DFT code's usual PAW data, as the ground state did."}, "notes": ["The hyperfine field rests on the calculated magnetic order, leaves out its orbital and dipolar parts, which can be as large, and isn't given as a value. It has hardly been tested at this nucleus, and may be several times off.", "Spin–orbit coupling is left out, which can move the gradients at and beside Au, Pa and Te. In our tests it moved some heavy elements' by next to nothing, and Bi's in Bi₂Se₃ by over half.", "The gradients are those of the magnetic state, whose order, uneven filling of the orbitals or slight distortion can give a site a gradient or an asymmetry that the structure's symmetry forbids.", "The remaining notes are on the crystal's structure and ground state.", "Few compounds of Pa have been made, so a missing competing phase is likelier than usual.", "A partly filled 5f shell has several states in r²SCAN, and a calculation can end in one that is up to 0.1 eV per atom above the lowest, with another gap and another ranking of the magnetic orders.", "Spin–orbit coupling, which is left out, splits the 5f bands of protactinium, and may change the band gap markedly.", "With moments on an open 5f shell, the gap in r²SCAN+rVV10 was typically one to two thirds of HSE06's in our tests, both without spin–orbit coupling, which may narrow them.", "r²SCAN+rVV10 can choose the wrong magnetic order, or give one to a crystal that really has none."], "caution": "The crystal's structure or ground state is in some doubt; see the notes after the results.", "structure": {"cell": {"a": 17.81, "b": 4.586, "c": 8.172, "beta": 112.03}, "sites": [["Rb", "4i", 0.1422, 0, 0.5966], ["Au", "4i", 0.3682, 0, 0.78], ["Pa", "2a", 0, 0, 0], ["Te", "4i", 0.1936, 0, 0.1526], ["Te", "4i", 0.4841, 0, 0.2472]], "relaxed_in": "r²SCAN+rVV10", "starting_structure": "a calculated one from the Alexandria database"}, "values": {"sites": {"Au": {"isomer_shift_mm_per_s": null, "quadrupole_splitting_mm_per_s": 4.4, "Vzz_1e21_V_per_m2": 40.9, "asymmetry": 0.29, "Vzz_axis": "at 84° to its shortest bond (to Te)", "contact_hyperfine_field_T": null}}}, "ground_state": {"method": "r²SCAN+rVV10", "program": "dft", "energy_above_hull_meV_per_atom": 23, "magnetic_order": "antiferromagnetic", "kind_of_order_is_decided_in_this_method": false}, "notes_on_the_results": {"notes": ["The parameters are for atoms at rest. Velocities are for the γ ray of 77.3 keV. The splitting has the sign of eQVzz, for the ground level's tabulated quadrupole moment Q of +547 mb (Stone, IAEA, INDC(NDS)-0833, 2021).", "At Au the isomer shift comes out as +1.64 mm/s.", "At Au the calculation gives a contact hyperfine field of size 2.0 T.", "By Löwdin's projections in the DFT code, Au's d orbitals hold 9.72 electrons, and dxy + dx²−y² − (dxz + dyz)/2 − dz² is −0.06, with z along the axis of Vzz. These counts move charge from anions to cations, so they compare only between sites with like neighbours, and to about 0.03 electron. A positive imbalance makes Vzz more positive, but uneven p orbitals, which aren't counted, often outweigh it.", "The isomer shift is against a source in Pt, from the density at the nucleus by a straight line that is fitted to the measured shifts of 12 sites. It misses those by nearly a fifth of their range, so the shift isn't given as a value.", "The remaining notes are on the crystal's structure and ground state.", "The ground state's moments on protactinium are the spins alone, without the orbital moments that spin–orbit coupling brings. The real moments on protactinium, and their order, may be quite different, or they may vanish.", "The magnetic order is undecided, since the lowest states are too close to rank with confidence."]}, "run_times": {"this_property": ["r²SCAN+rVV10 single point with electric field gradients, 3 runs (18 atoms, 180 k-points, spin-polarised): 2.6 to 5.2 min each on 16 vCPUs (Intel Xeon), summing to 11 min.", "r²SCAN+rVV10 search for the lowest filling of the orbitals with electric field gradients (18 atoms, 180 k-points, spin-polarised): 11 min on 16 vCPUs (Intel Xeon).", "r²SCAN+rVV10 single point (18 atoms, 180 k-points, spin-polarised): 4.8 min on 16 vCPUs (Intel Xeon).", "Together these used 7.1 vCPU-hours."]}}